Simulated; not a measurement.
{"formula": "CaMnF5", "space_group": "C2/c", "property": "dielectric response", "method": {"name": "r²SCAN+U (U = 1.7 eV on Mn) finite displacements for the vibrations and the Born charges, by forces and Berry phases, and HSE06 perturbation theory for the electronic permittivity, at 0 K, in its magnetic order", "program": "dft", "known_error": "In our tests of this method on magnetic insulators in which HSE06 gave a value, most of them with a U, the electronic permittivity was typically 5% from the measured one (12 crystals, whose mean errors reached 10%), and the static one typically 7% (15, many measured at room temperature, whose mean errors reached 21%)."}, "notes": ["Perturbation theory here doesn't take r²SCAN with spin, so the electronic permittivity is HSE06's, on the same structure.", "The indices and the reflectance, at normal incidence, hold well below the gap and above the vibrations, and the polarisability is by Clausius and Mossotti's relation. A single permittivity is a mean over directions, and the single index and the reflectance follow from the mean electronic permittivity. The principal indices are listed lowest first, and the birefringence is their spread.", "Tensors have x along a and y in the plane of a and b, and a Born tensor is that of the atom at its site's listed position, with a row for each direction of the field. An element's sites are numbered in the structure's order.", "The listed frequencies are harmonic, at Γ and transverse, with each degenerate set given once. Stability away from Γ wasn't calculated.", "The remaining notes are on the crystal's structure and ground state.", "In our tests on five chlorides and bromides, the gap in r²SCAN with a U was up to 1.5 eV too narrow. We have tested no fluoride, whose gap may be several eV too narrow.", "r²SCAN+U can choose the wrong magnetic order, or give one to a crystal that really has none."], "caution": "Some of these results are doubtful; see the notes after them.", "values": {"static_permittivity": 5.81, "electronic_permittivity": 2.16, "ionic_permittivity": 3.65, "refractive_index": 1.47, "principal_refractive_indices": [1.436, 1.478, 1.494], "birefringence": 0.058, "reflectance_below_the_gap": 0.036, "electronic_polarisability_Å3_per_formula_unit": 6.76, "static_permittivity_tensor": [[5.34, 0, -0.67], [0, 5.69, 0], [-0.67, 0, 6.39]], "electronic_permittivity_tensor": [[2.2, 0, 0.07], [0, 2.18, 0], [0.07, 0, 2.1]], "born_charges_e": [{"site": "Ca", "mean": 2.54, "tensor": [[2.64, 0, 0.13], [0, 2.58, 0], [0.16, 0, 2.39]]}, {"site": "Mn", "mean": 3.12, "tensor": [[3.26, -0.15, 0.21], [-0.09, 3.12, 0.11], [0.19, 0.15, 2.97]]}, {"site": "F1", "mean": -1.16, "tensor": [[-0.81, 0, 0.52], [0, -1.08, 0], [0.51, 0, -1.6]]}, {"site": "F2", "mean": -1.13, "tensor": [[-0.68, -0.13, 0.2], [-0.1, -1.74, 0.17], [0.2, 0.19, -0.98]]}, {"site": "F3", "mean": -1.11, "tensor": [[-1.86, -0.12, -0.63], [-0.08, -0.57, -0.02], [-0.63, -0.03, -0.9]]}], "infrared_active_frequencies_cm-1": [102, 132, 137, 162, 173, 191, 211, 225, 234, 243, 268, 289, 290, 297, 317, 384, 432, 489, 494, 602, 632], "permittivity_that_each_adds": [0.03, 0.02, 0.45, 0.0, 0.05, 0.41, 0.12, 0.0, 0.42, 0.48, 0.0, 0.34, 0.42, 0.01, 0.09, 0.01, 0.19, 0.29, 0.0, 0.32, 0.0], "other_optical_frequencies_cm-1": [23, 37, 63, 148, 179, 190, 205, 224, 227, 243, 252, 270, 313, 329, 392, 477, 592, 598], "highest_polar_longitudinal_frequency_cm-1": 732}, "structure": {"cell": {"a": 9.008, "b": 6.377, "c": 7.875, "beta": 116.19}, "sites": [["Ca", "4e", 0, 0.4552, 0.25], ["Mn", "4a", 0, 0, 0], ["F", "4e", 0, 0.0947, 0.25], ["F", "8f", 0.0106, 0.2971, 0.9681], ["F", "8f", 0.2253, 0.0166, 0.6168]], "relaxed_in": "r²SCAN+U (U = 1.7 eV on Mn)", "starting_structure": "a calculated one from the Materials Project"}, "ground_state": {"method": "r²SCAN+U", "program": "dft", "energy_above_hull_meV_per_atom": 0, "magnetic_order": "antiferromagnetic"}, "notes_on_the_results": {"notes": ["Of the 3.65 that the ions add to the mean permittivity, 0.48 comes from the vibration at 243 cm⁻¹ (kinetic energy 69% F and 22% Ca), 0.45 from that at 137 cm⁻¹ (48% Ca and 44% F) and 0.42 from that at 290 cm⁻¹ (55% F and 41% Ca). The polar vibrations' mean frequency, weighted by what each adds and taken over inverse squares, is 229 cm⁻¹. That leaves out those under 137 cm⁻¹, which together add only 0.05.", "The lowest optical vibration's kinetic energy is 100% F, and the highest one's 65% F and 35% Mn.", "The lowest vibration at Γ, at 23 cm⁻¹, is too near zero to tell whether the crystal would distort.", "The structure's symmetry forbids piezoelectricity.", "For comparison, the crystal was relaxed again and calculated wholly in PBEsol, with a U of 3.9 eV on Mn. Its volume there is 0.1% larger. That gives a mean electronic permittivity of 2.39 and a static one of 6.51, with the lowest vibration at 37 cm⁻¹. That relaxation, and any run in PBEsol with phonons or Berry phases, count in this record's times, but not in its values."]}, "run_times": {"this_property": ["r²SCAN+U finite-difference Γ-point phonons with their ground state (14 atoms, 75 k-points, spin-polarised): 18 min on 16 vCPUs (AMD EPYC).", "r²SCAN+U single point with Berry-phase polarisation, 22 runs (14 atoms, 6×6×6 k-mesh, spin-polarised): 62 s to 2.2 min each on 16 vCPUs, summing to 36 min.", "HSE06 single point (14 atoms, 30 k-points, spin-polarised): 2.6 min on 16 vCPUs (AMD EPYC).", "HSE06 DFPT permittivity and Born charges with their ground state (14 atoms, 30 k-points, spin-polarised): 9.3 min on 32 vCPUs (AMD EPYC).", "PBEsol+U single point, 4 runs (14 atoms, spin-polarised): from 12 s (36 k-points, light settings) to 18 s (48 k-points) on 4 vCPUs (Intel Xeon), summing to 57 s.", "PBEsol+U single point (14 atoms, 192 k-points, spin-polarised): 17 s on 16 vCPUs (AMD EPYC).", "PBEsol+U search for the lowest filling of the orbitals, 2 runs (14 atoms, 15 k-points, spin-polarised, light settings): 8 s each on 4 vCPUs (Intel Xeon).", "PBEsol+U relaxation (14 atoms, 48 k-points, spin-polarised, 6 steps): 13 s on 16 vCPUs (AMD EPYC).", "PBEsol+U single point with band energies, 3 runs (14 atoms, 192 k-points, spin-polarised): from 19 s (bands at 88 k-points) to 28 s (bands at 184 k-points) on 16 vCPUs (AMD EPYC), summing to 69 s.", "PBEsol+U DFPT Γ-point phonons, permittivity and Born charges with their ground state (14 atoms, 75 k-points, 144-point k-mesh for the field's response in a reduced basis, spin-polarised): 11 min on 16 vCPUs (AMD EPYC).", "Together these used 23 vCPU-hours."]}}